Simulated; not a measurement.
{"formula": "Fe14CoAl", "space_group": "Cmmm", "property": "plasma frequency and Fermi velocity", "method": {"name": "r²SCAN", "program": "The DFT code and BoltzTraP2 26.3.1", "known_error": "In our tests on 28 metals, its plasma frequencies missed the measured ones by 13% in the median and were mostly too high, most of all in the magnets Fe and FeSn, at 1.7 and 2.6 times the measured."}, "notes": ["BoltzTraP2 interpolated the bands from 3543 irreducible k-points. The sums over the Fermi surface are at 300 K, without spin–orbit coupling. The plasma frequency is Drude's, unscreened. All electrons are taken to have one mean free path λ, which isn't calculated. Correlations that make electrons heavier are left out.", "These are the figures of the magnetic order that is given, and can change much with that order.", "The remaining notes are on the crystal's structure and ground state.", "r²SCAN puts the magnetic metals Cr, Fe and Co too low in energy beside many of their compounds, so one that has been made can seem unstable, most of all where that element is among its competing phases.", "r²SCAN can give a metal moments that are too large, or that the real one lacks, and can choose the wrong order."], "values": {"plasma_frequency_eV": 5.04, "rms_fermi_velocity_1e5_m_per_s": 5.01, "resistivity_times_mean_free_path_1e-16_ohm_m2": 12.2, "lowest_plasma_frequency_eV": 4.87, "highest_plasma_frequency_eV": 5.24, "resistivity_times_mean_free_path_along_best_axis_1e-16_ohm_m2": 10.5, "resistivity_times_mean_free_path_along_worst_axis_1e-16_ohm_m2": 13.8, "spin_polarisation_of_current_percent": 70}, "structure": {"cell": {"a": 5.775, "b": 8.08, "c": 8.069}, "sites": [["Fe", "2a", 0, 0, 0], ["Fe", "2b", 0.5, 0, 0], ["Fe", "4e", 0.25, 0.25, 0], ["Fe", "4f", 0.25, 0.25, 0.5], ["Fe", "8n", 0, 0.2452, 0.2513], ["Fe", "8o", 0.2583, 0, 0.2485], ["Co", "2c", 0.5, 0, 0.5], ["Al", "2d", 0, 0, 0.5]], "relaxed_in": "r²SCAN", "starting_structure": "a calculated one from the Alexandria database"}, "ground_state": {"method": "r²SCAN", "program": "dft", "energy_above_hull_meV_per_atom": 11, "magnetic_order": "ferromagnetic"}, "notes_on_the_results": {"notes": ["The plasma frequency is 5.24 eV along a, 4.99 along b and 4.87 along c, with a root mean square of 5.04.", "The resistivity times λ is 10.5 × 10⁻¹⁶ Ω m² along a, 12.9 along b and 13.8 along c, with a harmonic mean of 12.2.", "The mean plasma frequency is 4.65 eV for the majority spin and 1.94 eV for the minority spin, which add in squares. In these sums the two spins have 0.15 and 0.31 states per eV and atom, with root-mean-square velocities of 8.09 and 2.35 × 10⁵ m/s. With one relaxation time, the current's spin polarisation is 70%, in favour of the majority spin."]}, "run_times": {"this_property": ["r²SCAN single point with band energies, 32 runs (16 atoms, 1,152 k-points, spin-polarised): from 62 s (bands at 78 k-points) to 2.0 min (bands at 253 k-points) on 16 vCPUs (AMD EPYC), summing to 45 min.", "BoltzTraP2, band interpolation and Boltzmann transport, 4 runs (16 atoms): from 16 s (25 bands, 78 irreducible k-points) to 33 s (26 bands, 1,281 irreducible k-points) on 4 vCPUs, summing to 88 s.", "BoltzTraP2, band interpolation and Boltzmann transport (16 atoms, 26 bands, 3,543 irreducible k-points): 66 s on 32 vCPUs (AMD EPYC).", "Together these used 13 vCPU-hours."]}}